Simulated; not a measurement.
{"formula": "Al2S3", "space_group": "I4_1/amd", "property": "point defect", "of": {"defect": "P on S's site", "site": ["S", "16h", 0, 0.0192, 0.4131]}, "method": {"name": "r²SCAN supercell at one k-point, searched from several starting structures in PBEsol, corrected for its size, and set against HSE06's band edges", "program": "VASP 6.6.1, with our DFT code for the band edges and the permittivity, and pydefect 0.10.1 for the correction", "known_error": "Twenty-four acceptors' levels were 0.26 eV from measured ones on average, and mostly too deep, and localised holes were up to 0.8 eV too deep; formation energies were 0.5 eV off for Schottky and Frenkel pairs, nearly all in halides, and a like calculation of neutral oxygen vacancies was 0.8 eV off."}, "notes": ["The remaining notes are on the crystal's structure and ground state.", "The gap in r²SCAN is typically 20 to 30% too narrow, by our tests."], "caution": "Some of these results are doubtful; see the notes after them.", "structure": {"origin_choice": 2, "cell": {"a": 7.049, "c": 29.966}, "sites": [["Al", "8c", 0, 0, 0], ["Al", "8e", 0, 0.25, 0.2047], ["Al", "16h", 0, 0.0204, 0.6683], ["S", "16h", 0, 0.0072, 0.7496], ["S", "16h", 0, 0.013, 0.078], ["S", "16h", 0, 0.0192, 0.4131]], "relaxed_in": "r²SCAN", "starting_structure": "a calculated one from the Materials Project"}, "values": {"host_band_gap_eV": 2.59, "stable_charges": [0, -1], "further_charges_may_be_stable": true, "transition_levels": [{"charges": "0/-1", "above_valence_band_eV": 0.68, "below_conduction_band_eV": 1.91, "kind": "hole localised at the defect"}], "formation_energy_with_fermi_level_at_valence_band_top_eV": {"0": 1.64, "-1": 2.32}, "formation_energy_with_fermi_level_in_mid_gap_eV": 1.02, "growth_for_these_energies": {"favours_the_defect": "most", "chemical_potentials_from_elements_at_0_K_eV": {"P": 0.0, "S": -1.08}, "in_equilibrium_with": ["elemental P", "solid AlP from the Materials Project"]}, "unpaired_electrons": {"0": 1, "-1": 0}, "capture_of_a_carrier": {"charge_before": 0, "captures": "electron", "zero_phonon_line_eV": 1.91, "relaxation_energy_eV": 0.72, "mean_phonon_energy_meV": 40, "huang_rhys_factor": 17.9, "classical_barrier_to_nonradiative_capture_eV": 0.49, "emission_peak_if_radiative_eV": 1.19, "emission_width_at_300_K_eV": 0.5}}, "ground_state": {"method": "r²SCAN", "program": "our DFT code", "energy_above_hull_meV_per_atom": 0, "magnetic_order": "none"}, "notes_on_the_results": {"notes": ["Charges from +1 to −1 were calculated, in a supercell of 80 atoms whose images lie 10.0 Å apart. There, at one mean-value k-point, away from Γ, VASP relaxed eleven defect structures with PBEsol, and then, with r²SCAN, the best at each charge that the defect held. A relaxation stops, often at its first step in the second functional, once it is predicted to gain under 4 meV more in the first or 8 meV in the second, and that gain is counted. One that runs out of steps may have up to 50 meV left. The size correction (after Kumagai and Oba) uses a static permittivity of 10.2 to 10.7 by axis. Of three sites it is on the one that is lowest at a charge of −1, by 0.18 and 0.94 eV in PBEsol. Its other charges were started only there, and on another site its levels may differ.", "Aligned by the mean electrostatic potential, HSE06's valence-band top lies 0.46 eV below r²SCAN's, and its conduction-band bottom 0.05 eV above r²SCAN's, whose gap is 2.07 eV with the supercell's settings. Unless it is said below, a deep level stays put while those edges move, so its depth changes by that edge's shift.", "At the level (0/−1) the hole is localised on a pair of S that were 3.32 Å apart. Its energy is taken from the orbital that it empties, in the distorted cell with that orbital filled, since r²SCAN would spread it out, and moves with the valence-band top from r²SCAN to HSE06. It isn't known whether the defect can turn positive, since no starting structure put a second hole into the first one's distortion.", "At a charge of −1, it has 4 Al at 2.28 to 2.41 Å, where S had 4 Al at 2.27 to 2.51 Å. At a charge of 0 the defect has the localised hole. It is shared by two S, which close from 3.32 to 3.01 Å and hold 40% of its orbital each.", "At a charge of 0 the defect can capture an electron from the conduction-band bottom, which frees 1.91 eV. The atoms then move, by 2.3 amu^½ Å in mass-weighted distance, and give 0.72 eV to phonons, so the emission peaks at 1.19 eV. Of that relaxation, 0.14 eV is the correction for the cell's size, mostly for the ions' polarisation beyond it. The motion and its forces are only those within the cell. By the forces that set off that motion, the phonons' mean energy is 40 meV, and so the Huang–Rhys factor is 18. That makes the band 0.40 eV wide at half its height in the cold, and 0.50 eV at 300 K. The two states' parabolas cross 0.49 eV up, which is the classical barrier to capture without light. Any error in HSE06's gap passes into these energies. Stiff modes rule the phonons' mean energy, so the Huang–Rhys factor is a lower bound. In our tests in GaN, this method's emission peaks were 0.15 to 0.9 eV too low.", "These further numbers aren't settled. A state at a charge of +1 isn't counted, since this method can't put a further, loosely held hole on the same footing as the trapped first one. If it is counted, then by r²SCAN's own states, at +1, 0 and −1, without the trapped one, (+1/−1) lies 0.23 eV above the valence-band top. A carrier in a wide orbital is counted from its band edge there, and moves with it from r²SCAN to HSE06. The energy of so spread a hole depends on the cell. At its one k-point, the perfect crystal's highest filled level lies 0.04 eV below the valence-band top.", "By this method a hole also traps itself in the perfect crystal, by 0.28 eV, so no more than the rest of its depth binds it to the defect.", "With the Fermi level less than 0.27 eV below the conduction-band bottom its energy is below zero, so it would form until it had pushed the Fermi level back.", "Only the nearest neighbours are listed, so longer bonds may be left out. HSE06 often makes so wide a gap too narrow, by a few tenths of an eV or, in the widest, by over 2 eV, so levels may lie further from one edge or both than is given, and one just inside the true gap may be missed. The edges' error also passes into the formation energies of charged states, and of those with a shallow or localised carrier."]}, "run_times": {"this_property": ["Our DFT code, r²SCAN single point (40 atoms, 25 k-points): 17 s on 4 vCPUs (AMD EPYC).", "Our DFT code, HSE06 single point with band energies (40 atoms, 25 k-points, bands at 1 k-point): 2.5 min on 32 vCPUs (AMD EPYC).", "Our DFT code, r²SCAN single point with band energies (40 atoms, 25 k-points, bands at 4 k-points): 9 s on 16 vCPUs (AMD EPYC).", "Our DFT code, r²SCAN DFPT Γ-point phonons, permittivity and Born charges with their ground state (40 atoms, 25 k-points, further k-points of its own for the field's response): 2.0 min on 16 vCPUs (AMD EPYC).", "pydefect, finite-size charge corrections, 20 runs: 2 to 5 s each on 4 vCPUs, summing to 53 s.", "Its runs, timed or not, include those on the perfect crystal, and any on an element, but not those behind its hull of competing phases."]}}